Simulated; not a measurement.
{"formula": "Sr2InGaSe5", "space_group": "Cmc2_1", "property": "electric field gradients and quadrupole couplings", "method": {"name": "r²SCAN+rVV10", "program": "dft", "known_error": "In our tests on 74 crystals, 83 quadrupole couplings of various elements lay typically 10% from the measured ones, and within 25% four times in five, though small ones can be far off."}, "notes": ["The gradients are for atoms at rest. Vzz is the tensor's principal value of largest size. A coupling is the size of eQVzz/h, for the isotope's tabulated quadrupole moment Q (Stone, IAEA, INDC(NDS)-0833, 2021). A site's number counts its element's sites in the structure's order.", "Spin–orbit coupling is left out, which can move the gradients at and beside In. In our tests it moved some heavy elements' by next to nothing, and Bi's in Bi₂Se₃ by over half.", "The remaining notes are on the crystal's structure and ground state.", "The gap in r²SCAN+rVV10 is typically 20 to 30% too narrow, by our tests."], "caution": "Some of these results are doubtful; see the notes after them.", "values": {"sites": {"Sr1": {"Vzz_1e21_V_per_m2": -3.49, "asymmetry": 0.76, "isotope": "87Sr", "quadrupole_coupling_size_MHz": 25.8, "highest_NQR_line_MHz": 4.09}, "Sr2": {"Vzz_1e21_V_per_m2": -2.77, "asymmetry": 0.66, "isotope": "87Sr", "quadrupole_coupling_size_MHz": 20.4, "highest_NQR_line_MHz": 3.28}, "In": {"Vzz_1e21_V_per_m2": 3.0, "asymmetry": 0.02, "isotope": "115In", "quadrupole_coupling_size_MHz": 56.1, "highest_NQR_line_MHz": 9.34}, "Ga": {"Vzz_1e21_V_per_m2": -3.34, "asymmetry": 0.75, "Vzz_axis": "towards a neighbouring Se", "isotope": "69Ga", "quadrupole_coupling_size_MHz": 13.8, "highest_NQR_line_MHz": 7.52}, "Se1": {"Vzz_1e21_V_per_m2": 21.4, "asymmetry": 0.92}, "Se2": {"Vzz_1e21_V_per_m2": -16.8, "asymmetry": 0.64}, "Se3": {"Vzz_1e21_V_per_m2": -7.24, "asymmetry": 0.22}, "Se4": {"Vzz_1e21_V_per_m2": 19.8, "asymmetry": 0.37}, "Se5": {"Vzz_1e21_V_per_m2": 22.4, "asymmetry": 0.16}}}, "structure": {"cell": {"a": 4.013, "b": 18.868, "c": 12.443}, "sites": [["Sr", "4a", 0, 0.1136, 0], ["Sr", "4a", 0, 0.1208, 0.3735], ["In", "4a", 0, 0.2213, 0.6537], ["Ga", "4a", 0, 0.4385, 0.2368], ["Se", "4a", 0, 0.0453, 0.627], ["Se", "4a", 0, 0.2835, 0.0059], ["Se", "4a", 0, 0.3155, 0.3011], ["Se", "4a", 0, 0.3581, 0.6839], ["Se", "4a", 0, 0.4974, 0.404]], "relaxed_in": "r²SCAN+rVV10", "starting_structure": "a calculated one from the Alexandria database"}, "ground_state": {"method": "r²SCAN+rVV10", "program": "dft", "energy_above_hull_meV_per_atom": 19, "magnetic_order": "none"}, "notes_on_the_results": {"notes": ["By Löwdin's projections, Ga's p orbital along the axis of Vzz holds 0.59 electrons, and the two across it 0.58 each on average. These counts move charge from anions to cations, so they compare only between sites with like neighbours, and to about 0.03 electron. In our tests an imbalance of under 0.2 electron followed the gradient poorly.", "Where the asymmetry is near 1, Vzz's sign and axis say little."]}, "run_times": {"this_property": ["r²SCAN+rVV10 single point with electric field gradients (18 atoms, 80 k-points): 21 s on 16 vCPUs (AMD EPYC).", "r²SCAN+rVV10 single point (18 atoms, 80 k-points): 31 s on 16 vCPUs (AMD EPYC).", "Together these used 14 vCPU-minutes."]}}